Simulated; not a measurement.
{"formula": "K3Sb", "space_group": "Fm-3m", "property": "point defect", "of": {"defect": "Se on Sb's site"}, "method": {"name": "r²SCAN+rVV10 supercell at one k-point, searched from several starting structures in PBEsol, corrected for its size, and set against HSE06's band edges", "program": "VASP 6.6.1, with our DFT code for the band edges and the permittivity, and pydefect 0.10.1 for the correction"}, "notes": ["Charges from +1 to −1 were calculated, in a supercell of 48 atoms whose images lie 11.9 Å apart. There, at one mean-value k-point, away from Γ, VASP relaxed eleven defect structures with PBEsol, and then, with r²SCAN+rVV10, the best at each charge that the defect held. A relaxation stops, often at its first step in the second functional, once it is predicted to gain under 4 meV more in the first or 8 meV in the second, and that gain is counted. One that runs out of steps may have up to 50 meV left. The size correction (after Kumagai and Oba) uses a static permittivity of 14.3.", "Only the nearest neighbours are listed, so longer bonds may be left out.", "The remaining notes are on the crystal's structure and ground state.", "The gap in r²SCAN+rVV10 is typically 20 to 30% too narrow, by our tests.", "With spin–orbit coupling a gap in r²SCAN+rVV10 is usually too narrow, so it needn't be nearer the real one than the gap without."], "caution": "Some of these results are doubtful; see the notes after them.", "structure": {"cell": {"a": 8.382}, "sites": [["K", "4a", 0, 0, 0], ["K", "8c", 0.25, 0.25, 0.25], ["Sb", "4b", 0.5, 0.5, 0.5]], "relaxed_in": "r²SCAN+rVV10", "starting_structure": "a measured one from the Crystallography Open Database"}, "values": {"host_band_gap_eV": 1.47, "stable_charges": [1, 0], "transition_levels": [{"charges": "+1/0", "above_valence_band_eV": 1.46, "below_conduction_band_eV": 0.01, "kind": "shallow donor"}], "formation_energy_with_fermi_level_at_valence_band_top_eV": {"+1": -0.52, "0": 0.94}, "formation_energy_with_fermi_level_in_mid_gap_eV": 0.21, "growth_for_these_energies": {"favours_the_defect": "most", "chemical_potentials_from_elements_at_0_K_eV": {"Se": -3.88, "Sb": -2.2}, "in_equilibrium_with": ["elemental K", "solid K₂Se from the Materials Project"]}}, "ground_state": {"method": "r²SCAN+rVV10", "program": "our DFT code", "energy_above_hull_meV_per_atom": 0, "magnetic_order": "none"}, "notes_on_the_results": {"notes": ["Aligned by the mean electrostatic potential, HSE06's valence-band top lies 0.19 eV below r²SCAN+rVV10's, and its conduction-band bottom 0.11 eV below r²SCAN+rVV10's, whose gap is 1.39 eV with the supercell's settings. These values leave out spin–orbit coupling, which narrows the ground state's gap by 0.13 eV. Unless it is said below, a deep level stays put while those edges move, so its depth changes by that edge's shift.", "The level (+1/0) is shallow: no deeper state of its electron was found by a search that began in PBEsol, and a hydrogen-like model with a calculated band mass of 0.18 free-electron masses binds it by roughly 0.012 eV.", "At a charge of +1, it has 8 K at 3.48 to 3.55 Å, where Sb had 14 K at 3.63 to 4.19 Å (of which 6 K are now 4.40 to 4.53 Å away).", "At a charge of −1 at least one starting structure didn't settle, or rearranged the whole cell, and is left out. At a charge of −1 the extra electrons spread widely from each of the search's usual starting structures that settled in PBEsol, whose conduction band lies too low. So four distorted starting structures were relaxed again at a k-point where that band lies 0.58 eV higher. None gave a settled structure with those electrons localised in the gap. A DX centre isn't ruled out.", "With the Fermi level at the valence-band top, the formation energy is 3.42 eV at a charge of −1. By these runs that charge is never stable, and in a larger cell the defect may not keep it.", "With the Fermi level less than 0.52 eV above the valence-band top its energy is below zero, so it would form until it had pushed the Fermi level back.", "Another form of this crystal is 1 meV per atom lower, so this one may be unstable to a distortion that this supercell can't hold."], "on_the_method": {"known_error": "Twenty donors' levels were 0.15 eV from measured ones on average, but the seven deeper than 0.1 eV were 0.4 off and the worst 1.4; formation energies were 0.5 eV off for Schottky and Frenkel pairs, nearly all in halides, and a like calculation of neutral oxygen vacancies was 0.8 eV off."}}, "run_times": {"this_property": ["Our DFT code, r²SCAN single point, 2 runs (4 atoms): 6 s (4×4×4 k-mesh) and 6 s (7×7×7 k-mesh) on 4 vCPUs (AMD EPYC).", "Our DFT code, r²SCAN single point with band energies, 2 runs (4 atoms, 4×4×4 k-mesh): 5 s (bands at 2 k-points) and 7 s (bands at 32 k-points) on 4 vCPUs (AMD EPYC).", "Our DFT code, HSE06 single point (4 atoms, 5×5×5 k-mesh): 11 s on 16 vCPUs (AMD EPYC).", "Our DFT code, r²SCAN single point with band energies (4 atoms, 5×5×5 k-mesh, bands at 4 k-points): 5 s on 4 vCPUs (AMD EPYC).", "Our DFT code, r²SCAN DFPT Γ-point phonons, permittivity and Born charges with their ground state (4 atoms, 6×6×6 k-mesh, further k-points of its own for the field's response): 28 s on 4 vCPUs (AMD EPYC).", "pydefect, finite-size charge corrections, 10 runs: 2 s each on 4 vCPUs (Intel Xeon), summing to 20 s.", "Its runs, timed or not, include those on the perfect crystal, and any on an element, but not those behind its hull of competing phases."]}}